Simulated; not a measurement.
{"title": "The residual resistivity of RuAl (CsCl type) with Cl on sites of Ru, 6.1 for each 100 of all its sites, which is 12% of its Ru sites", "composition, at.%": {"Ru": 43.9, "Al": 50.0, "Cl": 6.1}, "the perfect crystal": "RuAl (CsCl type), Pm-3m (221)", "series": ["The residual resistivity of RuAl (CsCl type) with Cl on sites of Ru", "The residual resistivity of RuAl (CsCl type) with defects, about 6 for each 100 of all the crystal's sites", "The residual resistivity of aluminides with Cl on sites of the other element, about 6 for each 100 of all the crystal's sites"], "method": "The Kubo–Greenwood formula, summed by our own script on the levels and velocities of plane-wave PAW DFT in VASP 6.6.1, in r²SCAN, PBEsol and LDA, all on structures that PBEsol relaxed at 400 eV on 2×2×2 k-points. Each method has one self-consistent run on each cell, on 8 other inequivalent k-points, at 400 eV, with a Gaussian smearing of 0.1 eV and the PBE PAW datasets Al, Cl and Ru. The runs have no spin, and no moments were tried. A periodic cell conducts perfectly by itself, so each one's conductivity, as a mean over directions, was summed with an added scattering rate η of 0.1 to 0.5 eV (a Lorentzian's half width), and fitted to 1/(ρ + aη) + cη. The result is the cells' mean ρ, and the extrapolation is our own. The atoms are at rest, so it leaves out phonons, as well as grain boundaries, surfaces, spin–orbit coupling and localisation beyond the cell.", "structures found by": "Three supercells of different shapes each had 106 Ru and 106 Al sites. In each, 13 random Ru atoms were replaced by Cl. Each cell was shaken and relaxed on the learned potential PET-MAD, and PBEsol then relaxed its atoms and its cell. The disorder is frozen in, and wasn't annealed. We didn't calculate whether the crystal would hold so much, or would hold it in this form, so a real film may instead have other defects, clusters or a second phase.", "our tests": "We compared about 680 of our results with about 3 defects for each 100 sites, in PBEsol, with the dilute limit by another method and program, which they needn't match exactly. In hosts with ample carriers, about 530 defects with no spin gave a median of 0.99 times that limit, with four fifths between 0.78 and 1.22 times, and all between 0.3 and 2.5. Another 70 weak scatterers, whose limit is under 5 µΩ·cm, gave 0.8 to 2.3 times, and 34 that were run with spin 0.2 to 1.9. In semimetals and other hosts with few carriers, 46 gave 0.1 to 3.3 times. That leaves out the cases that we call unresolved and ten whose guests lay in another place, and no larger amount was compared. The functionals share these errors, so their spread is no bound on them.", "lab check": "This method narrowly passed its lab check on crystals. r²SCAN (or PBEsol, for three with moments) was off by a factor of 1.32 on average, where our limit for passing is 1.35, against the measured residual resistivities of 21 crystals with 2 to 26% of vacancies or solutes. It gave 0.6 to 1.3 times the measured value, but 3.5 times for one nitride whose perfect crystal is unstable. It put in the right order all ten pairs that differ only in amount, and whose measured values differ by over 20%. None had interstitials or exchanged atoms, and none was of NiAl, TiN, Ru, Mo, Rh or Ir.", "doubts": ["Some of these results are doubtful; see the notes after them."], "results": {"r²SCAN": {"the residual resistivity, in µΩ·cm": 138, "the same from each cell alone, µΩ·cm": [145, 153, 116], "the same from η of 0.2 to 0.6 eV, µΩ·cm": 139, "the same for the perfect crystal, which should give zero, µΩ·cm": 0.2, "states at the Fermi level, per eV and atom": 0.5, "the perfect crystal's states there": 0.78}, "PBEsol": {"the residual resistivity, in µΩ·cm": 127, "the same from each cell alone, µΩ·cm": [132, 136, 114], "the same from η of 0.2 to 0.6 eV, µΩ·cm": 128, "the same for the perfect crystal, which should give zero, µΩ·cm": 0.2, "states at the Fermi level, per eV and atom": 0.56, "the perfect crystal's states there": 0.81}, "LDA": {"the residual resistivity, in µΩ·cm": 127, "the same from each cell alone, µΩ·cm": [132, 135, 114], "the same from η of 0.2 to 0.6 eV, µΩ·cm": 127, "the same for the perfect crystal, which should give zero, µΩ·cm": 0.2, "states at the Fermi level, per eV and atom": 0.56, "the perfect crystal's states there": 0.81}}, "the methods' range, as % of their mean": 8, "the resistivity over the number of defects for each 100 of all the sites, µΩ·cm": {"r²SCAN": 23, "PBEsol": 21, "LDA": 21}, "the relaxed cells, in PBEsol": {"density, g/cm³": 7.29, "the perfect crystal's density, g/cm³": 8.06, "swelling over the perfect crystal with as many sites, % by volume (unsure by 0.5 points or more)": 3.6, "the largest principal strain of any cell against the perfect crystal, at equal volumes, % (unsure by up to 2 points)": 0.5, "rms move of the atoms from their sites, Å": 0.22, "shortest and typical distance from an atom of the first element to the nearest of the second, Å": {"Cl–Cl": [2.84, 3.05], "Cl–Ru": [2.41, 2.5], "Cl–Al": [2.28, 2.36], "Ru–Ru": [2.78, 2.94], "Ru–Al": [2.36, 2.5], "Al–Al": [2.61, 2.82]}}, "the first cell": {"vectors, Å": [[-0.01, -12.09, 6.007], [2.993, -6.057, -12.043], [15.008, 3.041, 3.015]], "atoms, Å": [["Al", 4.5, -10.56, -7.43], ["Al", 4.43, -16.79, -4.38], ["Al", 4.46, -13.51, -4.49], ["Al", 4.46, -13.53, -1.64], ["Al", 4.47, -10.53, -4.51], ["Al", 4.62, -10.73, -1.7], ["Al", 4.49, -10.56, 1.58], ["Al", 4.63, -10.69, 4.45], ["Al", 4.46, -7.57, -7.52], ["Al", 4.44, -7.6, -4.52], ["Al", 4.75, -7.4, -1.76], ["Al", 4.54, -7.54, 1.63], ["Al", 4.45, -7.41, 4.65], ["Al", 4.34, -4.66, -7.63], ["Al", 4.22, -4.66, -4.37], ["Al", 4.56, -4.46, -1.59], ["Al", 4.52, -4.52, 1.59], ["Al", 7.55, -10.56, -7.53], ["Al", 4.35, -13.4, 1.57], ["Al", 4.46, -1.46, -1.5], ["Al", 4.52, -1.5, 1.52], ["Al", 7.56, -16.68, -4.5], ["Al", 7.19, -13.92, -4.79], ["Al", 7.35, -13.72, -1.39], ["Al", 7.5, -10.42, -4.56], ["Al", 7.46, -10.53, -1.5], ["Al", 7.49, -10.6, 1.42], ["Al", 7.49, -10.66, 4.55], ["Al", 7.61, -7.62, -7.61], ["Al", 7.62, -7.68, -4.45], ["Al", 7.5, -7.53, -1.53], ["Al", 7.56, -7.41, 1.32], ["Al", 7.73, -7.27, 4.72], ["Al", 10.75, -13.66, -4.6], ["Al", 7.68, -4.47, -7.69], ["Al", 7.89, -4.27, -4.26], ["Al", 7.4, -4.57, -1.47], ["Al", 7.5, -4.51, 1.47], ["Al", 10.53, -10.56, -7.51], ["Al", 7.55, -13.52, 1.43], ["Al", 7.28, -1.56, -1.39], ["Al", 7.49, -1.54, 1.45], ["Al", 10.49, -7.57, -7.57], ["Al", 7.53, -10.57, 7.48], ["Al", 10.59, -13.65, -1.56], ["Al", 10.55, -10.5, -4.55], ["Al", 10.5, -10.53, -1.51], ["Al", 10.45, -10.49, 1.37], ["Al", 10.6, -10.44, 4.59], ["Al", 10.5, -7.6, -4.51], ["Al", 10.52, -7.57, -1.47], ["Al", 10.45, -7.5, 1.45], ["Al", 10.55, -7.44, 4.53], ["Al", 13.52, -13.56, -4.6], ["Al", 10.51, -4.56, -7.59], ["Al", 10.57, -4.59, -4.6], ["Al", 10.63, -4.68, -1.42], ["Al", 10.51, -4.51, 1.5], ["Al", 10.55, -4.49, 4.46], ["Al", 10.61, -1.53, -4.75], ["Al", 10.79, -1.47, -1.23], ["Al", 10.5, -1.52, 1.48], ["Al", 13.47, -7.58, -7.53], ["Al", 10.43, 1.46, 1.36], ["Al", 13.42, -13.46, -1.44], ["Al", 13.54, -10.49, -4.46], ["Al", 13.48, -10.54, -1.48], ["Al", 13.32, -10.66, 1.39], ["Al", 13.35, -10.59, 4.4], ["Al", 13.48, -7.55, -4.5], ["Al", 13.43, -7.53, -1.5], ["Al", 13.44, -7.53, 1.49], ["Al", 13.46, -7.57, 4.4], ["Al", 13.35, -7.72, 7.7], ["Al", 13.32, -4.79, -7.36], ["Al", 13.47, -4.56, -4.52], ["Al", 13.47, -4.52, -1.57], ["Al", 13.48, -4.49, 1.51], ["Al", 13.39, -4.41, 4.4], ["Al", 16.32, -10.33, -4.29], ["Al", 13.47, -1.48, -4.55], ["Al", 13.48, -1.47, -1.59], ["Al", 13.47, -1.51, 1.42], ["Al", 13.42, -1.57, 4.62], ["Al", 13.55, 1.46, 1.57], ["Al", 16.58, -4.68, -7.44], ["Al", 16.52, -13.56, -1.46], ["Al", 16.5, -10.56, -1.5], ["Al", 16.68, -10.78, 1.26], ["Al", 1.58, -13.64, 1.59], ["Al", 16.45, -7.55, -4.43], ["Al", 16.49, -7.49, -1.48], ["Al", 1.44, -10.49, -1.63], ["Al", 1.44, -10.51, 1.53], ["Al", 1.24, -10.85, 4.32], ["Al", 16.43, -4.54, -4.49], ["Al", 16.43, -4.52, -1.53], ["Al", 1.22, -7.62, -1.72], ["Al", 1.44, -7.66, 1.68], ["Al", 4.57, -13.32, -7.38], ["Al", 16.49, -1.53, -4.57], ["Al", 1.44, -4.53, -4.62], ["Al", 1.37, -4.44, -1.91], ["Al", 1.59, -4.63, 1.91], ["Al", 1.51, -1.47, -1.58], ["Al", 4.58, -7.51, -10.4], ["Cl", 3.41, -8.94, -0.46], ["Cl", 2.53, -6.04, -0.37], ["Cl", 5.5, -15.57, -6.36], ["Cl", 6.45, -8.6, 3.31], ["Cl", 6.5, -5.84, -5.61], ["Cl", 5.51, -3.11, -5.62], ["Cl", 8.66, -12.56, -3.42], ["Cl", 9.4, -12.18, 3.32], ["Cl", 9.47, -2.92, -2.55], ["Cl", 14.57, -3.34, -8.64], ["Cl", 15.33, -9.5, 2.65], ["Cl", 14.6, -5.74, 6.48], ["Cl", 0.59, -3.59, 0.15], ["Ru", 17.94, -9.09, -5.97], ["Ru", 17.99, -3.07, -8.98], ["Ru", 3.0, -15.14, -6.12], ["Ru", 3.09, -15.16, -3.14], ["Ru", 2.98, -12.07, -5.97], ["Ru", 2.96, -12.04, -3.0], ["Ru", 2.9, -12.13, -0.07], ["Ru", 2.94, -11.98, 2.99], ["Ru", 2.98, -9.14, -8.92], ["Ru", 2.97, -9.04, -5.98], ["Ru", 3.02, -9.02, -2.95], ["Ru", 3.02, -9.06, 3.18], ["Ru", 2.92, -6.16, -9.04], ["Ru", 2.95, -6.06, -6.01], ["Ru", 2.93, -6.1, -2.95], ["Ru", 3.06, -6.12, 3.08], ["Ru", 3.04, -3.01, -6.03], ["Ru", 3.0, -3.0, -2.99], ["Ru", 2.97, -2.93, 0.01], ["Ru", 2.93, 0.07, -0.02], ["Ru", 6.0, -15.17, -2.99], ["Ru", 6.04, -11.97, -5.93], ["Ru", 6.13, -12.18, -3.07], ["Ru", 5.92, -12.01, -0.01], ["Ru", 6.04, -12.16, 2.94], ["Ru", 6.0, -9.05, -8.99], ["Ru", 6.0, -9.04, -6.04], ["Ru", 6.02, -9.06, -3.06], ["Ru", 5.87, -9.02, -0.07], ["Ru", 6.06, -9.0, 5.93], ["Ru", 6.05, -6.03, -8.96], ["Ru", 6.09, -5.94, -3.17], ["Ru", 5.92, -6.04, 0.0], ["Ru", 6.07, -6.07, 3.08], ["Ru", 5.97, -2.98, -3.13], ["Ru", 5.91, -3.05, -0.02], ["Ru", 6.05, -3.05, 2.98], ["Ru", 5.99, 0.03, 0.0], ["Ru", 9.04, -15.01, -3.17], ["Ru", 9.0, -12.13, -5.91], ["Ru", 8.96, -12.12, -0.09], ["Ru", 9.02, -9.05, -6.04], ["Ru", 9.03, -9.08, -2.98], ["Ru", 8.91, -9.07, -0.01], ["Ru", 8.88, -8.94, 3.02], ["Ru", 9.04, -9.08, 5.92], ["Ru", 9.05, -6.05, -9.07], ["Ru", 8.96, -5.98, -6.0], ["Ru", 9.03, -6.11, -3.0], ["Ru", 9.01, -5.98, -0.07], ["Ru", 9.01, -6.0, 2.97], ["Ru", 9.05, -2.98, -6.09], ["Ru", 9.02, -3.01, -0.1], ["Ru", 9.01, -3.02, 2.95], ["Ru", 9.02, -0.04, -0.09], ["Ru", 12.12, -15.15, -3.02], ["Ru", 12.14, -11.96, -5.96], ["Ru", 12.06, -12.06, -3.03], ["Ru", 11.91, -12.05, -0.07], ["Ru", 11.89, -12.07, 2.97], ["Ru", 12.02, -9.06, -6.05], ["Ru", 11.99, -9.08, -2.99], ["Ru", 11.98, -9.03, 0.0], ["Ru", 11.84, -9.04, 2.94], ["Ru", 12.08, -9.01, 5.99], ["Ru", 12.01, -6.06, -9.12], ["Ru", 11.91, -6.15, -6.0], ["Ru", 11.96, -6.04, -3.04], ["Ru", 12.02, -6.04, 0.03], ["Ru", 12.02, -6.03, 2.99], ["Ru", 12.12, -5.98, 6.08], ["Ru", 12.04, -3.06, -6.07], ["Ru", 11.91, -2.99, -3.02], ["Ru", 12.04, -3.07, 0.01], ["Ru", 12.02, -2.91, 2.97], ["Ru", 12.06, 0.08, 0.06], ["Ru", 11.98, 0.03, 3.04], ["Ru", 15.02, -12.07, -3.0], ["Ru", 14.99, -12.09, -0.04], ["Ru", 15.02, -11.99, 2.91], ["Ru", 14.97, -9.07, -5.99], ["Ru", 14.93, -8.97, -2.87], ["Ru", 15.0, -9.1, 0.06], ["Ru", 14.85, -9.18, 5.97], ["Ru", 15.0, -6.06, -6.02], ["Ru", 14.95, -6.03, -3.0], ["Ru", 14.9, -6.07, -0.04], ["Ru", 15.0, -5.97, 3.01], ["Ru", 14.94, -3.06, -6.1], ["Ru", 14.92, -2.97, -3.09], ["Ru", 14.93, -2.98, -0.08], ["Ru", 15.07, -2.99, 3.01], ["Ru", 14.93, 0.09, -0.16]]}, "notes_on_the_results": {"doubts": ["In the relaxation up to 11 of a cell's atoms on sites moved by over 0.6 Å, so many of its defects may have changed their form, and the name says only how they began."]}, "run_times": ["relaxations with the learned potential PET-MAD, and not DFT, 4 runs (212 atoms): 30 to 96 s each on 4 vCPUs (AMD EPYC, Intel Xeon).", "PBEsol relaxation, in VASP, 5 runs (212 atoms): 563 to 4,073 s each on 32 vCPUs (AMD EPYC).", "r²SCAN single point with optical matrix elements, in VASP, 6 runs (212 atoms): 1,900 to 2,964 s each on 32 vCPUs (AMD EPYC).", "PBEsol single point with optical matrix elements, in VASP, 6 runs (212 atoms): 965 to 2,266 s each on 32 vCPUs (AMD EPYC, Intel Xeon).", "LDA single point with optical matrix elements, in VASP, 6 runs (212 atoms): 1,589 to 2,208 s each on 32 vCPUs (AMD EPYC, Intel Xeon)."]}